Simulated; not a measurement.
{"what": "The passage of one Au atom through monolayer 1H-WSe₂ with no defect, at 4% biaxial tension.", "series": ["Metals through monolayer 1H-WSe₂ with no defect, at 4% biaxial tension (the metal changes)", "Au through monolayer 1H-WSe₂ with no defect, under biaxial tension (the strain changes)"], "method": "Plane-wave PAW DFT in our DFT code, with a smooth cutoff about 450 eV, Gaussian smearing of 0.01 eV, a dipole correction and a search for lower electronic states at each minimum and top. Structures, and every value that names no other method, are from r²SCAN+rVV10 on Γ alone, at its own lattice constant. The values of HSE06+rVV10, rev-vdW-DF2, RPBE are single points at those structures, and not their own minima or saddles. HSE06's rVV10 has our DFT code's own fitted damping. RPBE has no dispersion. Each value under energies includes the change that r²SCAN+rVV10 gave on a Γ-centred 3×3 k-mesh. The periodic cell is neutral, with one guest, and the sheet free-standing, with no substrate, metal film or field. Energies are static, with no zero-point or thermal terms, and with collinear spin and no spin–orbit coupling.", "search": "The learned potential PET-MAD-S 1.6 proposed the structures: it dropped the atom on up to ten spots of each face (or of one, where they're alike) and put it at 16 random places in the sheet, all within 2.6 Å of the cell's middle, and relaxed 9 ways through, of which 2 had their minima relaxed in DFT. The minima and tops given here were then relaxed in r²SCAN+rVV10, with every atom free and the cell fixed, the tops by a climbing elastic band. The atom was also dropped on any of the usual sites that those lacked in r²SCAN+rVV10 itself. The path is the lowest over all those hops, which may be joined through copies by symmetry. Hops that looked far lower than the highest weren't climbed. No path was tried on which the atom stays behind in place of one of the sheet's, so a lower route may exist. The landings and the path were chosen on the coarser k-mesh. In choosing the deepest minimum, one more within 0.15 eV of the lowest was also compared on the finer one.", "lab_check": "The barriers are unchecked, as we found no measured one for a metal's passage through a known opening. Against related measurements, mostly on supported sheets or bulk crystals, r²SCAN+rVV10 missed two of our marks. Taking a top under the free atom's energy plus 0.3 eV as passable, it gave 4 of 5 reported outcomes (3 of them inferred with DFT's help), but not the only one that was blocked, Au at bilayer silica. For K on graphene it gave a binding 46% (0.46 eV) stronger, and a height just over 7% lower, than those on graphite, against marks of 25% and 7%. It met our marks on 6 bond lengths in graphene's holes (1.2% off on average; 4 are EXAFS fits of N-doped carbon powders) and on adatoms' sites and magnetism (5 of 6 right, but not Co's site).", "known_errors": "The search can miss a lower path or minimum. A second one, with other random starts and twice the effort, moved 5 of 58 random cases' barriers by over 0.1 eV: one down by 0.4 eV (53%), and four up by 8 to 14%. Another learned potential led DFT to a barrier over 0.1 eV lower in 2 of 27 (by 4 to 5%), and to such a deeper minimum in 1 of 28 (by 7% of its binding). Cells about twice as large moved 10 barriers by 0.05 eV on average (1.5% of their mean, but 45% of the smallest), and their binding energies by up to 7%, though the cases that depend most on the k-mesh weren't among them. In 4 cases VASP, on the same structures, differed by up to 0.02 eV in the barrier (at most 8%) and up to 0.13 eV in the binding energy (29% of that one).", "definitions": "A minimum counts if the guest has pulled none of the sheet's atoms from its place, or else only where no other was found. A landing is the lowest such one that an atom dropped from that side relaxed into, which can lie within the sheet, or at which the proposed paths stopped at over 2.2 Å from the middle on that side, if the way from there has the same top. A barrier is the path's top over that landing, so it leaves out the energy to get away again afterwards. The binding energy is the free atom's and the empty sheet's, less that of the deepest minimum that counts, which needn't lie on the path. A height is over the sheet's middle plane, as that lies about the atom. The solid metal is fcc Au.", "empty_sheet": {"cell": "W27Se54", "unstrained_lattice_constant_A": 3.299, "faces_are_alike": true, "widest_straight_channel_radius_to_the_nuclei_A": 1.98, "cell_moment_muB": {"r²SCAN+rVV10": 0.0, "HSE06+rVV10": 0.0, "rev-vdW-DF2": 0.0, "RPBE": 0.0}, "highest_filled_and_lowest_empty_level_from_the_upper_vacuum_eV": {"r²SCAN+rVV10": [-5.41, -4.29], "HSE06+rVV10": [-5.66, -4.18]}}, "free_atom_moment_muB": {"r²SCAN+rVV10": 1.0, "HSE06+rVV10": 1.0, "rev-vdW-DF2": 1.0, "RPBE": 1.0}, "energies": {"barrier_from_above_eV": {"r²SCAN+rVV10": 2.04, "HSE06+rVV10": 2.0, "rev-vdW-DF2": 2.27, "RPBE": 2.63}, "binding_energy_eV": {"r²SCAN+rVV10": 0.98, "HSE06+rVV10": 0.83, "rev-vdW-DF2": 0.88, "RPBE": 0.27}, "top_over_the_free_atom_eV": {"r²SCAN+rVV10": 1.07, "HSE06+rVV10": 1.17, "rev-vdW-DF2": 1.39, "RPBE": 2.37}, "deepest_minimum_over_the_solid_metal_eV": {"r²SCAN+rVV10": 2.84}, "top_over_the_solid_metal_eV": {"r²SCAN+rVV10": 4.88}}, "agreement": {"barrier_from_above": "The 4 functionals span 0.63 eV (31% of r²SCAN+rVV10's value), and agree on the sign.", "binding_energy": "The 4 functionals span 0.71 eV (72% of r²SCAN+rVV10's value), and agree on the sign.", "top_over_the_free_atom": "The 4 functionals span 1.30 eV (121% of r²SCAN+rVV10's value), and agree on the sign."}, "rates": {"about": "log₁₀ of the passages a second of an atom at the upper landing, by Arrhenius's law with an assumed, and not calculated, attempt frequency of 10¹³ per second. It leaves out getting away on the far side, and the atom's leaving by easier ways.", "at_100_C": {"r²SCAN+rVV10": -14.6, "HSE06+rVV10": -14.0, "rev-vdW-DF2": -17.7, "RPBE": -22.5, "spread_in_decades": 8.5}, "at_400_C": {"r²SCAN+rVV10": -2.3, "HSE06+rVV10": -2.0, "rev-vdW-DF2": -4.0, "RPBE": -6.7, "spread_in_decades": 4.7}}, "landing_from_above": {"height_A": 3.65, "nearest_neighbours_A": {"Se": [2.81, 2.82, 2.86]}, "guest_hirshfeld_moment_muB": 0.54, "guest_bader_charge_e": -0.09, "largest_move_of_a_sheet_atom_A": 0.02, "cell_moment_muB": {"r²SCAN+rVV10": 1.0, "HSE06+rVV10": 1.0, "rev-vdW-DF2": 1.0, "RPBE": 1.0}, "highest_filled_and_lowest_empty_level_from_the_upper_vacuum_eV": {"r²SCAN+rVV10": [-5.04, -4.51], "HSE06+rVV10": [-5.09, -4.26]}}, "top_of_the_path": {"height_A": -2.08, "nearest_neighbours_A": {"Se": [2.38, 2.57, 2.64], "W": [2.61]}, "guest_hirshfeld_moment_muB": 0.02, "guest_bader_charge_e": -0.08, "sheet_bonds_opened": ["Se–W from 2.56 to 4.27 Å"], "largest_move_of_a_sheet_atom_A": 1.04, "cell_moment_muB": {"r²SCAN+rVV10": 1.0, "HSE06+rVV10": 1.0, "rev-vdW-DF2": 1.0, "RPBE": 1.0}, "highest_filled_and_lowest_empty_level_from_the_upper_vacuum_eV": {"r²SCAN+rVV10": [-5.09, -4.55], "HSE06+rVV10": [-5.27, -4.44]}, "energy_of_bending_the_sheet_alone_eV": 4.5}, "path": {"about": "From above to below, in r²SCAN+rVV10, without the finer mesh. Energies count from the landing from above, and the images' include the smearing's entropy.", "steps": [{"minimum_eV": 0.0, "height_A": 3.65, "nearest_neighbours_A": {"Se": [2.81, 2.82, 2.86]}}, {"hop": "climbed", "top_eV": 1.92, "images_height_A": [3.65, 3.74, 3.52, 2.85, 2.31, 1.65, 1.25, 1.15, 0.77], "images_eV": [0.0, 0.05, 0.12, 0.86, 1.15, 1.32, 1.31, 1.92, 1.16], "images_cell_moment_muB": [1.0, 1.0, 1.0, 1.0, 1.0, 1.0, 1.0, 1.0, 1.0]}, {"minimum_eV": 1.16, "height_A": 0.77, "nearest_neighbours_A": {"Se": [2.48, 2.49], "W": [2.69, 2.71, 2.72]}}, {"hop": "a copy of another by symmetry", "top_eV": 1.95, "images_height_A": [0.77, -0.0, -0.88, -1.58, -2.08, -2.54, -3.16, -3.71, -3.65], "images_eV": [1.16, 1.52, 1.2, 1.7, 1.95, 1.06, 0.29, 0.05, 0.0], "images_cell_moment_muB": [1.0, 1.0, 1.0, 1.0, 1.0, 1.0, 1.0, 1.0, 1.0], "its_dips_relaxed": [{"minimum_eV": 1.16, "height_A": -0.77, "nearest_neighbours_A": {"Se": [2.48, 2.49], "W": [2.69, 2.71, 2.72]}}]}, {"minimum_eV": 0.0, "height_A": -3.65, "nearest_neighbours_A": {"Se": [2.81, 2.82, 2.86]}}]}, "structures": {"about": "Cartesian positions in Å, from r²SCAN+rVV10, of the guest and of 24 of the sheet's atoms about its way.", "cell": [[15.44, 8.914, 0.0], [-15.44, 8.914, 0.0], [0.0, 0.0, 17.0]], "empty": ["W 3.43 1.98 0.00", "W 0.00 1.98 0.00", "Se 1.72 0.99 1.62", "Se 1.72 0.99 -1.62", "Se 0.00 3.96 1.62", "Se 0.00 3.96 -1.62", "W -3.43 -3.96 0.00", "Se -1.72 -4.95 1.62", "Se -1.72 -4.95 -1.62", "W 0.00 -3.96 0.00", "W -1.72 -0.99 0.00", "Se 0.00 -1.98 1.62", "Se 0.00 -1.98 -1.62", "W 1.72 -0.99 0.00", "Se 3.43 -1.98 1.62", "Se 3.43 -1.98 -1.62", "W -5.15 -0.99 0.00", "Se -3.43 -1.98 1.62", "Se -3.43 -1.98 -1.62", "Se -5.15 0.99 1.62", "Se -5.15 0.99 -1.62", "W -3.43 1.98 0.00", "Se -1.72 0.99 1.62", "Se -1.72 0.99 -1.62"], "landing_from_above": ["Au -0.04 -0.03 3.66", "W 3.44 1.99 0.00", "W 0.00 1.98 0.01", "Se 1.71 0.99 1.63", "Se 1.72 0.99 -1.61", "Se 0.00 3.96 1.63", "Se 0.00 3.96 -1.62", "W -3.43 -3.96 0.00", "Se -1.72 -4.96 1.62", "Se -1.72 -4.95 -1.62", "W 0.00 -3.98 -0.01", "W -1.72 -0.99 0.01", "Se 0.00 -1.97 1.63", "Se 0.00 -1.98 -1.61", "W 1.72 -0.99 0.01", "Se 3.43 -1.98 1.63", "Se 3.43 -1.98 -1.62", "W -5.15 -0.99 0.00", "Se -3.43 -1.98 1.63", "Se -3.43 -1.98 -1.62", "Se -5.15 0.99 1.62", "Se -5.15 0.99 -1.63", "W -3.44 1.99 -0.01", "Se -1.71 0.99 1.63", "Se -1.72 0.99 -1.62"], "top_of_the_path": ["Au -1.48 -1.20 -2.26", "W 3.44 1.97 -0.01", "W 0.06 2.13 -0.02", "Se 1.71 0.92 1.53", "Se 1.73 1.04 -1.68", "Se 0.03 4.04 1.65", "Se 0.03 4.12 -1.61", "W -3.54 -4.09 -0.03", "Se -1.66 -4.91 1.52", "Se -1.75 -4.99 -1.69", "W 0.09 -4.04 -0.19", "W -2.61 -0.47 -0.02", "Se -0.28 -1.81 1.02", "Se 0.61 -2.32 -2.12", "W 1.84 -1.02 -0.19", "Se 3.41 -2.00 1.56", "Se 3.64 -2.03 -1.69", "W -5.30 -1.16 0.03", "Se -3.57 -2.13 1.64", "Se -3.78 -2.22 -1.73", "Se -5.05 0.93 1.61", "Se -5.05 0.94 -1.53", "W -3.36 2.20 0.04", "Se -1.65 1.18 1.64", "Se -1.67 1.38 -1.71"]}, "run_times": ["relaxation with r²SCAN+rVV10 in our DFT code (3 atoms): 8 s on 8 vCPUs (AMD EPYC).", "starting structures, relaxed by the learned potential PET-MAD-S 1.6 (81 atoms): 47 s on 4 vCPUs (AMD EPYC).", "r²SCAN+rVV10 relaxations in our DFT code, with searches for lower electronic states, 9 runs (81 to 82 atoms): 143 to 536 s each on 16 vCPUs (AMD EPYC, Intel Xeon).", "a search for resting places and paths, by the learned potential PET-MAD-S 1.6 (82 atoms): 907 s on 8 vCPUs (Intel Xeon).", "r²SCAN+rVV10 climbing elastic band in our DFT code, with a search for lower electronic states at its top, 4 runs (82 atoms): 1,732 to 5,157 s each on 16 vCPUs (AMD EPYC, Intel Xeon).", "single points in our DFT code, with searches for lower electronic states, by r²SCAN+rVV10, rev-vdW-DF2, RPBE, 5 runs (1 to 82 atoms): 32 to 2,726 s each on 16 vCPUs (AMD EPYC, Intel Xeon, Intel Xeon Platinum 8488C).", "HSE06+rVV10 single point in our DFT code, started from r²SCAN+rVV10's, with searches for lower electronic states, 2 runs (82 atoms): 42 to 72 s each on one H100.", "single points in our DFT code, with searches for lower electronic states, by r²SCAN+rVV10 (81 atoms): 431 s on 16 vCPUs (Intel Xeon).", "HSE06+rVV10 single point in our DFT code, started from r²SCAN+rVV10's, with searches for lower electronic states, 2 runs (1 to 81 atoms): 14 to 45 s each on one H200.", "r²SCAN+rVV10 relaxation of the solid metal in our DFT code (1 atoms): 7 s on 8 vCPUs (AMD EPYC)."]}